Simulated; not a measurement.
{"formula": "Fr2KMoCl6", "space_group": "Fm-3m", "property": "relaxed structure and formation energy", "method": {"name": "r²SCAN+U+rVV10 (U = 2.7 eV on Mo)", "program": "dft", "known_error": "On oxides and halides with a U in our tests, it missed measured formation enthalpies by 0.03 eV per atom and volumes by 2% on average."}, "notes": ["A learned potential took the relaxation's first steps, and DFT finished it. No distortion of lower symmetry was looked for, except any that an order of spins or orbitals brings, so the crystal may be unstable against one.", "The values with spin–orbit coupling rest on a further run, with no atom moved and the spins started along c. All the others leave it out.", "The hull is built from a list of measured and predicted phases of these elements, in the same method. Most of those were relaxed by a learned potential and then loosely by DFT, which in a few left the potential's cell as it was.", "The energies of the metals with a U, and of O₂, F₂ and Cl₂, each have a shift that is fitted to measured formation enthalpies.", "The formation energy is relative to bcc Fr (a calculated form, as the solid has never been made), bcc K, Mo's fitted energy and Cl₂'s fitted energy.", "Our list of phases has no other structure of this formula, so none was compared.", "Nearly all the compounds of Fr from which the hull is built are copies of like elements' compounds, so a missing competing phase is likelier than usual.", "Francium has no stable isotope, so this crystal is radioactive.", "Its gap is called direct or indirect in the zone of the magnetic cell, which is twice as large as the crystal's primitive cell and folds its bands.", "r²SCAN+U+rVV10 can choose the wrong magnetic order, or give one to a crystal that really has none."], "caution": "Some of these results are doubtful; see the notes after them.", "structure": {"cell": {"a": 10.8}, "sites": [["Fr", "8c", 0.25, 0.25, 0.25], ["K", "4a", 0, 0, 0], ["Mo", "4b", 0.5, 0.5, 0.5], ["Cl", "24e", 0.2717, 0, 0]], "relaxed_in": "r²SCAN+U+rVV10 (U = 2.7 eV on Mo)", "before_relaxation": {"source": "a guess, made by putting other elements into another crystal's structure, with its cell estimated from like compounds, by learned potentials and a fit to DFT's volumes", "space_group": "Fm-3m", "cell": {"a": 10.885}, "sites": [["Fr", "8c", 0.25, 0.25, 0.25], ["K", "4a", 0, 0, 0], ["Mo", "4b", 0.5, 0.5, 0.5], ["Cl", "24e", 0.2747, 0, 0]]}}, "values": {"formation_energy_eV_per_atom": -1.948, "energy_above_hull_meV_per_atom": 0, "band_gap_eV": 3.81, "gap_is_direct": true, "least_direct_gap_eV": 3.81, "density_g_per_cm3": 4.19, "volume_Å3_per_atom": 31.49, "magnetic_order": "antiferromagnetic", "kind_of_order_is_decided_in_this_method": true, "net_moment_μB_per_formula_unit": 0.0, "formation_energy_with_spin_orbit_eV_per_atom": -1.946, "band_gap_with_spin_orbit_eV": 3.81, "dimensions_of_bonding": 3, "is_polar": false, "nearest_neighbours_Å": {"Mo–Cl": 2.47, "K–Cl": 2.93, "Fr–Cl": 3.83}, "neighbours": {"Fr": "12 Cl at 3.83 Å [FrCl₁₂ cuboctahedron]", "K": "6 Cl at 2.93 Å [KCl₆ octahedron]", "Mo": "6 Cl at 2.47 Å [MoCl₆ octahedron]", "Cl": "1 Mo at 2.47 Å, 1 K at 2.93 Å and 4 Fr at 3.83 Å"}, "lowest_mixture_of_other_formulas": [{"formula": "Fr3Mo2Cl9", "space_group": "P6_3/mmc", "share_of_atoms": 0.7, "formation_energy_eV_per_atom": -1.795, "structure_is_by_analogy": true}, {"formula": "KCl", "space_group": "Fm-3m", "share_of_atoms": 0.2, "formation_energy_eV_per_atom": -2.232, "structure_is_from": "the Materials Project"}, {"formula": "FrCl", "space_group": "Pm-3m", "share_of_atoms": 0.1, "formation_energy_eV_per_atom": -2.21, "structure_is_by_analogy": true}], "energy_above_that_mixture_meV_per_atom": -24}, "notes_on_the_results": {"notes": ["The relaxed crystal is itself among the listed phases, one built by analogy with a form of Cs₂KMoCl₆.", "The spins lie 7.6 Å or more apart and hardly couple, so they would be paramagnetic at all but the lowest temperatures.", "Occupations of the d shells' natural orbitals, out of 1 for each spin, with U = 2.7 eV on Mo: Mo, majority 0.99 × 3, 0.34 × 2 and minority 0.28 × 2, 0.10 × 3.", "The gap in r²SCAN+U+rVV10 may be too narrow, but a U on Mo or W can also open a gap in a crystal that is really a metal."]}, "run_times": {"relaxation_and_ground_state": ["The learned potential PET-MAD, first guess at the structure, which DFT may not use (10 atoms): 15 s on 4 vCPUs (AMD EPYC).", "r²SCAN+U+rVV10 single point, 6 runs (10 atoms): from 23 s (3×3×3 k-mesh, light settings) to 1.7 min (128 k-points, spin-polarised) on 4 vCPUs (Intel Xeon), summing to 6.2 min.", "r²SCAN+U+rVV10 single point, 3 runs (20 atoms, spin-polarised): from 18 s (32 k-points, light settings) to 33 s (64 k-points) on 16 vCPUs (Intel Xeon), summing to 73 s.", "r²SCAN+U+rVV10 relaxation (10 atoms, 3×3×3 k-mesh, spin-polarised, 4 steps): 2.8 min on 4 vCPUs (Intel Xeon).", "r²SCAN+U+rVV10 single point with band energies, 3 runs (20 atoms, spin-polarised): from 54 s (18 k-points, bands at 9 k-points) to 76 s (64 k-points, bands at 29 k-points) on 16 vCPUs (Intel Xeon), summing to 3.2 min.", "r²SCAN+U+rVV10+SOC single point with band energies (20 atoms, 18 k-points, bands at 9 k-points): 7.0 min on 16 vCPUs (Intel Xeon).", "Together these used 3.7 vCPU-hours."]}}